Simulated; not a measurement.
{"formula": "La3AuTe2", "space_group": "C2/m", "property": "plasma frequency and Fermi velocity", "method": {"name": "r²SCAN+rVV10", "program": "The DFT code and BoltzTraP2 26.3.1", "known_error": "In our tests on 28 metals, its plasma frequencies missed the measured ones by 13% in the median and were mostly too high, most of all in the magnets Fe and FeSn, at 1.7 and 2.6 times the measured."}, "notes": ["BoltzTraP2 interpolated the bands from 1233 irreducible k-points. The sums over the Fermi surface are at 300 K, without spin–orbit coupling. The plasma frequency is Drude's, unscreened. All electrons are taken to have one mean free path λ, which isn't calculated. Correlations that make electrons heavier are left out."], "structure": {"cell": {"a": 7.737, "b": 13.385, "c": 7.985, "beta": 108.92}, "sites": [["La", "4i", 0.2686, 0, 0.7672], ["La", "8j", 0.2467, 0.3274, 0.7619], ["Au", "4g", 0, 0.3312, 0], ["Te", "2a", 0, 0, 0], ["Te", "2d", 0, 0.5, 0.5], ["Te", "4h", 0, 0.1589, 0.5]], "relaxed_in": "r²SCAN+rVV10", "starting_structure": "a calculated one from the Alexandria database"}, "values": {"plasma_frequency_eV": 1.79, "rms_fermi_velocity_1e5_m_per_s": 2.1, "resistivity_times_mean_free_path_1e-16_ohm_m2": 34.6, "lowest_plasma_frequency_eV": 1.36, "highest_plasma_frequency_eV": 2.04, "resistivity_times_mean_free_path_along_best_axis_1e-16_ohm_m2": 27.3, "resistivity_times_mean_free_path_along_worst_axis_1e-16_ohm_m2": 54.4}, "ground_state": {"method": "r²SCAN+rVV10", "program": "dft", "energy_above_hull_meV_per_atom": 43, "magnetic_order": "none"}, "notes_on_the_results": {"notes": ["The plasma frequency is 2.04 eV along b, 1.89 at 9° from the normal to the bc plane and 1.36 at 9° from c, with a root mean square of 1.79. On their own k-mesh, these sums have 0.91 states per eV and atom at the Fermi level.", "The resistivity times λ is 27.3 × 10⁻¹⁶ Ω m² along b, 31.6 at 7° from the normal to the bc plane and 54.4 at 7° from c, with a harmonic mean of 34.6."]}, "run_times": {"this_property": ["r²SCAN+rVV10 single point with band energies, 7 runs (12 atoms, 5×5×5 k-mesh): from 14 s (bands at 63 k-points) to 1.8 min (bands at 1,233 k-points) on 16 vCPUs, summing to 7.0 min.", "BoltzTraP2, band interpolation and Boltzmann transport, 4 runs (12 atoms, 8 bands): from 2 s (159 irreducible k-points) to 8 s (1,233 irreducible k-points) on 4 vCPUs (AMD EPYC), summing to 16 s.", "Together these used 1.9 vCPU-hours."]}}